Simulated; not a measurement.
{"compound": "Cr(C13H15)2", "formula": "C26H30Cr", "g_per_mol": 394.5, "ligands_with_charges_guessed_from_their_bond_lengths": {"C13H15": "CC(C)(C)[c-]1ccc2ccccc21, bound by 5 C"}, "crystal": "The start is a measured structure (at 173 K, Erik D. Brady et al., 2002, doi:10.1021/ja012390a; COD 4115012). As it's used here, it's in P2_1/c and is made of molecules, with 2 C26H30Cr in a primitive cell.", "method": "Plane-wave PAW DFT in VASP 6.6.1, at 520 eV, without spin–orbit coupling. rev-vdW-DF2 relaxed the crystal, with its cell and in its starting symmetry unless a mode at Γ proved clearly unstable, and the free molecule. r²SCAN-D4, r²SCAN+rVV10 and, in all but the dearest crystals, PBE0-D4 are single points on those structures. The compound is taken to stay this crystal and to evaporate whole: melting, other crystal forms, the loss of a ligand and decomposition weren't calculated, so a value doesn't show that it can be sublimed. Each molecule is in a cube that keeps it over 9 Å from its images, with a dipole correction. The crystal's k-mesh is 2×2×2 for its energies, in a primitive cell of 9.7×10.4×11.0 Å, and repeats over at least 10.5 Å for its relaxation. PBE0's exact exchange is cut off at 7 Å in both phases. No larger or smaller molecule was tried in the vapour. Every method shares rev-vdW-DF2's harmonic vibrations. The crystal has no thermal expansion or disorder, which overstates the entropy of sublimation and the pressure. The gas is ideal, with one conformer and any mirror image. Above its melting point the real pressure is the liquid's, which is lower. The vibrations come from finite differences, of 0.007 Å in the gas and 0.007 Å in the crystal, in a cell of 228 atoms at one k-point, with Phonopy and no dipole–dipole correction. Imaginary modes count as real, and none as under 8 cm⁻¹. By our own approximation, each group that can turn has a weak further spring, so that its entropy tends to a free rotor's and doesn't grow without limit.", "known_errors": ["In a check against measurements, rev-vdW-DF2 met our marks for enthalpies and temperatures, but missed our mark for changes between like compounds. They're mostly halides, carbonyls, cyclopentadienyls and β-diketonates, with no amide or alkoxide. Some vibrations, single points and gases' shapes were redone after its first scores.", "On 69 measured crystals the enthalpy's mean error was 13% in rev-vdW-DF2, 13% in r²SCAN-D4, 19% in r²SCAN+rVV10 and 11% in PBE0-D4, with biases of +8%, +3%, +17% and +3%. Part of that is the measurements', as two of one compound differ by 13% on average, in the 39 that have several. In rev-vdW-DF2 the change between 92 like pairs was off by 14 kJ/mol (81% of its mean size), with the right sign in 40 of the 53 changes of 10 kJ/mol or more.", "On 29, the kelvins at which a measured pressure is reached were off by 8%, 12%, 8% and 12%, in that order of methods, and the pressures by a mean 1.0, 1.6, 1.0 and 1.7 powers of ten. For the 16 metal-organics, hypothetical packings included, log10 of the calculated pressure over the measured one averaged +1.2, +1.9, +0.1 and +2.4, and 9 M(acac)3's entropies of sublimation were 12 to 20% too high, which r²SCAN+rVV10's high enthalpies offset.", "Hypothetical packings were off by 24% in 25 enthalpies and 15% in 6 temperatures, in rev-vdW-DF2. The worst temperature, ZrBr4's, was off by -44%.", "A second DFT program, our DFT code, repeated 44 early crystals' static energies on the same structures. It differed by a mean 1.5% in r²SCAN+rVV10, but was always lower in rev-vdW-DF2: by 4 to 7% for compounds with carbon, and by up to 18% for halides.", "In small crystals, 680 eV (six tested) or finer grids (five) moved the static energies by 0.6% at most. Another 3 Å on the least vacuum and the mesh's least repeat (eleven) moved them by up to 0.3%, or 2% in SbI3. A larger cell for the vibrations moved six crystals' entropies by up to 1.6%, and their lowest optical modes by up to 7%, but in 39 whose first cell had forces of over 0.04 eV/Å it moved the entropy by up to 6%, and in 17 of those a low mode by 10 to 58%. ", "For a random 30 early molecules of over 35 atoms, a longer search of the gas's shapes, from another seed, gained at most 0.6 kJ/mol (0.3% of the static energy). "], "spin": {"net_unpaired_electrons": "4", "about": "The lowest that was found in r²SCAN, for the molecule in its starting shape. It's held in both phases, with the crystal's molecules parallel.", "others_in_kJ_per_mol_above_it": {"2": 57, "0": 168}}, "sublimation": [{"change": "Cr(C13H15)2, crystal → Cr(C13H15)2, gas", "static_energy_kJ_per_mol": {"rev-vdW-DF2": 143.4, "r²SCAN-D4": 130.7, "r²SCAN+rVV10": 149.4, "PBE0-D4": 125.9, "range": "23.5 kJ/mol, 17% of their mean size"}, "enthalpy_at_298_K_kJ_per_mol": {"rev-vdW-DF2": 139.4, "r²SCAN-D4": 126.8, "r²SCAN+rVV10": 145.5, "PBE0-D4": 121.9, "range": "23.6 kJ/mol, 18% of their mean size"}, "entropy_at_298_K_and_1_bar_J_per_mol_K": 243, "zero_point_change_kJ_per_mol": -2.7}], "vapour_pressure_over_the_crystal": {"°C": [25, 150, 200, 250], "log10_Pa": {"r²SCAN-D4": [-4.5, 2.0, 3.6, 4.9], "r²SCAN+rVV10": [-7.8, -0.3, 1.5, 3.0], "PBE0-D4": [2.6, 4.1, 5.4]}, "K_at_which_it_is_133_Pa_(1_Torr)": {"rev-vdW-DF2": 470, "r²SCAN-D4": 427, "r²SCAN+rVV10": 491, "PBE0-D4": 410, "range": "81 K, 18% of their mean size"}}, "parts_of_the_first_static_energy_kJ_per_mol": {"parting_the_rigid_molecules_in_rev-vdW-DF2": 145.5, "their_relaxing_in_the_gas_in_rev-vdW-DF2": -2.1, "the_D4_term_of_r²SCAN-D4": 89.5, "the_D4_term_of_PBE0-D4": 141.7}, "in_rev-vdW-DF2": {"mean_bonds_Å": {"measured": {"Cr–C": 2.319}, "relaxed_crystal": {"Cr–C": 2.301}, "gas": {"Cr–C": 2.298}}, "crystal": {"density_g_per_cm3": 1.277, "short_contacts_between_molecules_Å": {"C···H": 2.66, "H···H": 2.21, "C···C": 3.58}, "lowest_optical_modes_at_Γ_cm-1": "31 45 47 48 50 52 58 58 60 63 67 70", "space_group": "P2_1/c", "hall_symbol": "-P 2ybc", "cell_Å_and_degrees": [9.731, 11.014, 11.06, 90.0, 120.077, 90.0], "fractional_sites": "Cr 0.5000 0.0000 0.0000; C 0.2761 0.6892 0.0297; C 0.3612 0.6375 0.9701; C 0.3327 0.7917 0.1141; C 0.5031 0.6878 0.9920; C 0.9596 0.9463 0.1451; C 0.9172 0.7229 0.1500; C 0.7716 0.8391 0.9250; C 0.8355 0.8445 0.0836; C 0.5634 0.9501 0.2173; C 0.7052 0.9575 0.2104; C 0.4764 0.8448 0.1382; C 0.5632 0.7930 0.0756; C 0.7035 0.8677 0.1165; H 0.1656 0.6464 0.0110; H 0.3160 0.5552 0.9067; H 0.2693 0.8296 0.1638; H 0.5665 0.6457 0.9449; H 0.0525 0.9314 0.1176; H 0.0174 0.9494 0.2599; H 0.9052 0.0357 0.1034; H 0.0142 0.7054 0.1279; H 0.8333 0.6463 0.1085; H 0.9692 0.7251 0.2643; H 0.7274 0.9287 0.8767; H 0.6742 0.7735 0.8716; H 0.8677 0.8124 0.9050; H 0.5326 0.0093 0.2791; H 0.7964 0.0267 0.2626"}, "gas": {"Cr(C13H15)2": {"search": "The learned potential OrbMol-v2 relaxed 24 shaken starts, with any groups turned, and no other isomer tried. DFT relaxed the shape that it has in the crystal's start, and the potential's lowest. They ended within 0.3 kJ/mol. One ring was then turned halfway to its next atom and it was relaxed again, which gained under 0.3 kJ/mol, if anything.", "ligand_atoms_at_bonding_distance": "Cr has 10 C", "dipole_D": 0.0, "symmetry_within_0.3_Å": {"symmetry_number": 1}, "lowest_modes_cm-1": "18 22 58 59 69 71 89 102 107 124 153 165", "structure_Å": "Cr 0.000 0.000 0.000; C 3.121 -2.445 1.190; C -3.121 2.445 -1.190; C 2.483 -2.260 2.433; C -2.483 2.260 -2.433; C 2.401 -2.388 0.003; C -2.401 2.388 -0.003; C 1.116 -2.014 2.518; C -1.116 2.014 -2.518; C -3.529 -1.319 1.392; C -2.275 -2.909 2.863; C -1.936 -0.420 3.079; C 3.529 1.319 -1.392; C 2.275 2.909 -2.863; C 1.936 0.420 -3.079; C -2.184 -1.575 2.090; C 2.184 1.575 -2.090; C 0.016 -2.005 -0.977; C -0.016 2.005 0.977; C -1.242 -1.820 -0.346; C 1.242 1.820 0.346; C 1.012 -2.148 0.057; C -1.012 2.148 -0.057; C 0.348 -1.950 1.332; C -0.348 1.950 -1.332; C -1.065 -1.693 1.065; C 1.065 1.693 -1.065; H 4.194 -2.645 1.163; H -4.194 2.645 -1.163; H 3.072 -2.323 3.350; H -3.072 2.323 -3.350; H 2.896 -2.536 -0.961; H -2.896 2.536 0.961; H 0.652 -1.880 3.496; H -0.652 1.880 -3.496; H -4.322 -1.202 2.147; H -3.812 -2.159 0.739; H -3.498 -0.400 0.785; H -3.102 -2.872 3.590; H -1.346 -3.125 3.410; H -2.461 -3.745 2.171; H -1.975 0.548 2.556; H -0.959 -0.497 3.576; H -2.715 -0.419 3.859; H 4.322 1.202 -2.147; H 3.812 2.159 -0.739; H 3.498 0.400 -0.785; H 3.102 2.872 -3.590; H 1.346 3.125 -3.410; H 2.461 3.745 -2.171; H 1.975 -0.548 -2.556; H 0.959 0.497 -3.576; H 2.715 0.419 -3.859; H 0.181 -2.127 -2.046; H -0.181 2.127 2.046; H -2.190 -1.718 -0.871; H 2.190 1.718 0.871"}}}, "run_times": ["r²SCAN single point on a molecule, to choose its spin, in VASP, 3 runs (57 atoms): 137 to 531 s each on 16 vCPUs (AMD EPYC, Intel Xeon).", "rev-vdW-DF2 relaxation of a crystal and its cell in VASP (114 atoms): 1,285 s on 16 vCPUs (AMD EPYC).", "rev-vdW-DF2 force constants of a crystal by finite differences in VASP, 9 runs (228 atoms): 2,084 to 5,630 s each on 32 vCPUs (AMD EPYC, Intel Xeon).", "phonons and free energies from the force constants, in Phonopy (114 atoms): 4 s on 4 vCPUs (Intel Xeon).", "single points on a crystal, up to r²SCAN+rVV10, in VASP (114 atoms): 1,001 s on 16 vCPUs (Intel Xeon).", "single points on a crystal, up to PBE0, in VASP (114 atoms): 6,153 s on 32 vCPUs (AMD EPYC).", "rev-vdW-DF2 single point on a molecule in its crystal's shape, in VASP (57 atoms): 2,450 s on 16 vCPUs (AMD EPYC).", "a search of a molecule's shapes, with the learned potential OrbMol-v2 (57 atoms): 243 s on 8 vCPUs (AMD EPYC).", "rev-vdW-DF2 relaxation of a molecule in VASP, 3 runs (57 atoms): 3,748 to 5,562 s each on 16 vCPUs (AMD EPYC).", "rev-vdW-DF2 force constants of a molecule by finite differences in VASP, 6 runs (57 atoms): 5,401 to 7,759 s each on 16 vCPUs (AMD EPYC, Intel Xeon).", "single points on a molecule, up to r²SCAN+rVV10, in VASP (57 atoms): 1,970 s on 16 vCPUs (AMD EPYC).", "single points on a molecule, up to PBE0, in VASP (57 atoms): 1,544 s on 16 vCPUs (AMD EPYC)."]}